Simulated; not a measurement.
{"formula": "Rb2LiPbF6", "space_group": "R-3m", "property": "refractive index and optical absorption", "method": {"name": "r²SCAN by independent particles, moved to HSE06's gap, without excitons, local fields, phonons or spin–orbit coupling", "program": "dft", "known_error": "In our tests on 54 crystals with direct gaps over 1.2 eV, it missed the refractive index measured below the gap by 3% on average, while Abbe numbers were about a quarter too high, and absorption near the edge was often only half the measured."}, "notes": ["If p, d or f levels of Pb form a band edge, spin–orbit coupling mixes them, which can brighten a weak or forbidden transition, though not one that parity forbids, and can shrink the spread between polarisations.", "The onsets share the error of HSE06's gap. In our tests on 150 semiconductors to which it gave 1 to 4 eV, HSE06 missed the measured gap by 0.3 eV on average, and was up to about 1 eV too narrow in ionic ones.", "Coordinates of k are in the reciprocal axes of the conventional cell.", "The remaining notes are on the crystal's structure and ground state.", "The gap of a halide in r²SCAN is typically 25 to 35% too narrow, by our tests."], "structure": {"cell": {"a": 6.143, "c": 32.474}, "sites": [["Rb", "6c", 0, 0, 0.1188], ["Rb", "6c", 0, 0, 0.2728], ["Li", "6c", 0, 0, 0.3937], ["Pb", "3a", 0, 0, 0], ["Pb", "3b", 0, 0, 0.5], ["F", "18h", 0.1638, 0.8362, 0.6168], ["F", "18h", 0.1607, 0.8393, 0.4638]], "relaxed_in": "r²SCAN", "starting_structure": "a calculated one from the Open Quantum Materials Database"}, "values": {"refractive_index_at_long_wavelengths": 1.52, "electronic_permittivity": 2.3, "refractive_index_at_589_nm": 1.54, "refractive_index_at_589_nm_by_polarisation": {"across c": 1.53, "along c": 1.55}, "birefringence_at_long_wavelengths": 0.015, "birefringence_at_589_nm": 0.024, "abbe_number": 22, "onset_of_direct_absorption_at_1_per_μm_eV": 2.78, "onset_above_band_gap_eV": 0.1, "onset_of_direct_absorption_at_10_per_μm_eV": 6.24, "direct_absorption_at_589_nm_per_μm": 0, "efficiency_of_an_ideal_solar_cell_0.5_μm_thick_by_direct_absorption_percent": 3.7}, "ground_state": {"method": "r²SCAN", "program": "dft", "energy_above_hull_meV_per_atom": 43, "magnetic_order": "none"}, "notes_on_the_results": {"notes": ["Every transition is moved up by 0.97 eV, which makes the least direct gap 2.78 eV, as in HSE06. The band gap in HSE06 is 2.68 eV, and without phonons nothing is absorbed between the two.", "The transition across r²SCAN's least direct gap, at the zone-boundary point k = (0, 0, 1.5), is weak: its Kane energy 2|p|²/m is 0.12 eV, as a mean over polarisations (0.00 across c and 0.36 along c). No transition at that point up to 3.0 eV higher has a mean Kane energy of 1 eV.", "Some polarisation reaches 1 per μm at 2.78 eV, and at 2.91 eV all of them do, a spread of 0.14 eV. By axis, it is first reached at 2.91 eV across c and 2.78 eV along c.", "Up to 10 eV, the mean ε₂, smoothed by 0.1 eV, has peaks of 0.12 at 5.2 eV, 1.9 at 6.4 eV and 3.0 at 8.2 eV.", "Sunlight (AM1.5G) offers 4.2 mA/cm² above the band gap of 2.68 eV, of which a film 500 nm thick on a mirror, with no reflection at its front, absorbs 1.7 by direct transitions. With only the radiative loss of a perfect absorber with that gap, a film's efficiency would be 3.7%."]}, "run_times": {"this_property": ["HSE06 single point with band energies (20 atoms, 32 k-points, bands at 1 k-point): 11 s on 16 vCPUs (AMD EPYC).", "r²SCAN single point with independent-particle optics (20 atoms, 49 k-points, 148 bands, k·p interpolation between the k-points): 57 s on 4 vCPUs (Intel Xeon).", "r²SCAN single point with independent-particle optics (20 atoms, 49 k-points, 1 k-point for the optics, 31 empty bands): 20 s on 4 vCPUs (Intel Xeon).", "Together these used 8.1 vCPU-minutes."]}}